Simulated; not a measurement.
{"formula": "CaScAu2", "space_group": "P4/mmm", "property": "Mössbauer parameters", "of": {"nucleus": "197Au"}, "method": {"name": "r²SCAN", "program": "dft", "known_error": "Those of linear gold(I) were 11 to 38% too small, and those of square-planar gold(III) up to 1.9 mm/s off, most of all where the measured one is near zero."}, "notes": ["Spin–orbit coupling is left out, which can move the gradients at and beside Au. In our tests it moved some heavy elements' by next to nothing, and Bi's in Bi₂Se₃ by over half.", "The line was fitted to shifts from −1.47 to +2.45 mm/s, so one outside that range may be further off."], "values": {"sites": {"Au": {"isomer_shift_mm_per_s": null, "quadrupole_splitting_mm_per_s": -0.57, "Vzz_1e21_V_per_m2": -5.35, "asymmetry": 0, "Vzz_axis": "along c (towards a neighbouring Au)"}}}, "structure": {"cell": {"a": 3.458, "c": 7.15}, "sites": [["Ca", "1a", 0, 0, 0], ["Sc", "1b", 0, 0, 0.5], ["Au", "2h", 0.5, 0.5, 0.2869]], "relaxed_in": "r²SCAN", "starting_structure": "a guess, made by putting other elements into a known structure and scaling its cell"}, "ground_state": {"method": "r²SCAN", "program": "dft", "energy_above_hull_meV_per_atom": 17, "magnetic_order": "none"}, "notes_on_the_results": {"notes": ["The parameters are for atoms at rest. Velocities are for the γ ray of 77.3 keV. The splitting has the sign of eQVzz, for the ground level's tabulated quadrupole moment Q of +547 mb (Stone, IAEA, INDC(NDS)-0833, 2021).", "At Au the isomer shift comes out as +5.95 mm/s.", "By Löwdin's projections in the DFT code, Au's d orbitals hold 9.64 electrons, and dxy + dx²−y² − (dxz + dyz)/2 − dz² is 0.00, with z along the axis of Vzz. These counts move charge from anions to cations, so they compare only between sites with like neighbours, and to about 0.03 electron. A positive imbalance makes Vzz more positive, but uneven p orbitals, which aren't counted, often outweigh it.", "The isomer shift is against a source in Pt, from the density at the nucleus by a straight line that is fitted to the measured shifts of 12 sites. It misses those by nearly a fifth of their range, so the shift isn't given as a value.", "The remaining notes are on the crystal's structure and ground state.", "Spin–orbit coupling takes the ground state's density of states at the Fermi level from 0.67 to 0.53 per eV per atom."]}, "run_times": {"this_property": ["r²SCAN single point with electric field gradients (4 atoms, 11,264 k-points): 97 s on 4 vCPUs (Intel Xeon).", "r²SCAN single point with electric field gradients on a coarser k-mesh as a check (4 atoms, 4,624 k-points): 50 s on 4 vCPUs (Intel Xeon).", "r²SCAN single point (4 atoms, 2,400 k-points): 18 s on 4 vCPUs (AMD EPYC).", "Together these used 11 vCPU-minutes."]}}